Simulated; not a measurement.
{"formula": "Cr2Ni5Rh2", "space_group": "P-1", "property": "relaxed structure and formation energy", "method": {"name": "r²SCAN", "program": "dft", "known_error": "On magnetic metals in our tests, it missed measured formation enthalpies by 0.08 eV per atom and volumes by 2% on average. Its competing phases and elements may have used any of our builds. Put on one zero, their energies agreed within 0.13 meV per atom in nine of ten, but about one magnetic run in fifty ended in another state."}, "notes": ["A learned potential took the relaxation's first steps, and DFT finished it. No distortion of lower symmetry was looked for, except any that an order of spins or orbitals brings, so the crystal may be unstable against one.", "The hull is built from a list of measured and predicted phases of these elements, in the same method. Most of those were relaxed by a learned potential and then loosely by DFT, which in a few left the potential's cell as it was.", "In our tests the cohesive energies of 22 transition metals missed by 0.4 eV per atom on average, and a compound carries its elements' errors in proportion.", "The states at the Fermi level are averaged over about 0.1 eV.", "A label such as Ni1 counts that element's sites, in the structure's order.", "The formation energy is relative to antiferromagnetic bcc Cr, ferromagnetic fcc Ni and fcc Rh.", "Our list of phases has no other structure of this formula, so none was compared.", "r²SCAN puts the magnetic metals Cr, Fe and Co too low in energy beside many of their compounds, so one that has been made can seem unstable, most of all where that element is among its competing phases. In our tests, the formation energies of CoSb, Co₂P, Zr₂Co, HfCo₂, FeGe, FeSi and Cr₃Si lay about 0.1 to 0.2 eV per atom above measured ones, but those of Pt's alloys with Cr or Fe (CrPt₃, FePt, FePt₃ and Fe₃Pt) lay about as far below.", "r²SCAN can give a metal moments that are too large, or that the real one lacks, and can choose the wrong order."], "caution": "Some of these results are doubtful; see the notes after them.", "values": {"formation_energy_eV_per_atom": 0.02, "energy_above_hull_meV_per_atom": 87, "cohesive_energy_eV_per_atom": 4.55, "band_gap_eV": 0.0, "states_at_fermi_level_per_eV_per_atom": 1.22, "unenhanced_sommerfeld_coefficient_mJ_per_K2_per_mol_of_atoms": 2.88, "density_g_per_cm3": 9.4, "volume_Å3_per_atom": 11.84, "magnetic_order": "ferrimagnetic", "kind_of_order_is_decided_in_this_method": false, "net_moment_μB_per_formula_unit": 2.98, "dimensions_of_bonding": 3, "is_polar": false, "nearest_neighbours_Å": {"Ni–Ni": 2.5, "Ni–Rh": 2.51, "Cr–Ni": 2.53}, "neighbours": {"Cr": "8 Ni at 2.53 to 2.62 Å, 3 Rh (1 at 2.53, 1 at 2.57 and 1 at 2.60 Å) and 1 Cr at 2.55 Å [cuboctahedron]", "Ni1": "2 Rh at 2.51 Å, 6 Ni (2 at 2.53, 2 at 2.56 and 2 at 2.57 Å) and 4 Cr (2 at 2.54 and 2 at 2.58 Å) [cuboctahedron]", "Ni2": "5 Ni at 2.50 to 2.57 Å, 3 Cr (1 at 2.53, 1 at 2.57 and 1 at 2.62 Å) and 4 Rh (1 at 2.55, 1 at 2.59 and 2 at 2.60 Å) [cuboctahedron]", "Ni3": "3 Rh (1 at 2.51, 1 at 2.53 and 1 at 2.55 Å), 6 Ni at 2.52 to 2.63 Å and 3 Cr (2 at 2.56 and 1 at 2.58 Å) [cuboctahedron]", "Rh": "8 Ni at 2.51 to 2.60 Å, 3 Cr (1 at 2.53, 1 at 2.57 and 1 at 2.60 Å) and 1 Rh at 2.66 Å [cuboctahedron]"}, "lowest_mixture_of_other_formulas": [{"formula": "Ni", "share_of_atoms": 0.556}, {"formula": "CrRh", "space_group": "P4/mmm", "share_of_atoms": 0.444, "formation_energy_eV_per_atom": -0.15, "structure_is_by_analogy": true}], "energy_above_that_mixture_meV_per_atom": 87}, "structure": {"cell": {"a": 4.427, "b": 4.439, "c": 5.706, "alpha": 75.27, "beta": 82.67, "gamma": 80.73}, "sites": [["Cr", "2i", 0.1116, 0.5593, 0.7782], ["Ni", "1a", 0, 0, 0], ["Ni", "2i", 0.2262, 0.1029, 0.5528], ["Ni", "2i", 0.4427, 0.2146, 0.1138], ["Rh", "2i", 0.3298, 0.6686, 0.3237]], "relaxed_in": "r²SCAN", "before_relaxation": {"source": "a calculated one from the Alexandria database", "space_group": "P-1", "cell": {"a": 4.431, "b": 4.443, "c": 5.681, "alpha": 74.83, "beta": 82.26, "gamma": 81.05}, "sites": [["Cr", "2i", 0.1096, 0.5553, 0.7781], ["Ni", "1a", 0, 0, 0], ["Ni", "2i", 0.2225, 0.0988, 0.5621], ["Ni", "2i", 0.4367, 0.2229, 0.11], ["Rh", "2i", 0.3213, 0.6609, 0.33]]}}, "notes_on_the_results": {"notes": ["The magnetic order is undecided, since the lowest states are too close to rank with confidence.", "In its magnetic order, a distortion shifts atoms by up to 0.01 Å, which is averaged out in the structure that is given."]}, "run_times": {"relaxation_and_ground_state": ["The learned potential PET-OMat, first guess at the structure, which DFT may not use (9 atoms): 7 s on 4 vCPUs (AMD EPYC).", "r²SCAN single point, 2 runs (9 atoms, spin-polarised): 1.9 min (90 k-points) and 5.3 min (432 k-points, light settings) on 16 vCPUs (Intel Xeon).", "r²SCAN relaxation, 6 runs (spin-polarised): from 54 s (18 atoms, 168 k-points, 5 steps) to 3.1 min (18 atoms, 210 k-points, 7 steps) on 16 vCPUs (Intel Xeon), summing to 12 min.", "r²SCAN single point, 29 runs: from 8 s (9 atoms, 432 k-points, light settings) to 2.6 min (18 atoms, 480 k-points, spin-polarised) on 16 vCPUs (Intel Xeon), summing to 32 min.", "r²SCAN single point with band energies, 2 runs (18 atoms, 480 k-points, bands at 242 k-points, spin-polarised): 3.7 to 3.9 min each on 16 vCPUs (Intel Xeon).", "Together these used 16 vCPU-hours."]}}